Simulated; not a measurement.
{"formula": "K2AuTaS4", "space_group": "Fddd", "property": "phonon spectrum", "method": {"name": "harmonic phonons by finite displacements in r²SCAN+rVV10", "program": "Our DFT code for the forces and phonopy 4.13 for the interpolation, with our own scripts for the force constants and sums", "known_error": "In our tests of r²SCAN, 11 of 136 crystals with a measured structure had an imaginary mode, and in 7 crystals whose lowest mode was at 20i to 73i cm⁻¹, VASP's lay within 9 cm⁻¹ of it."}, "notes": ["The force constants are from frozen waves at 5 distinct wavevectors, on a superlattice that is at least 11 Å across.", "The LO–TO splitting is from Born charges and ε∞ found by perturbation theory in our DFT code with r²SCAN.", "The zone's boundary is listed only where a wave doubles the cell.", "The dispersion's lines are in the reciprocal axes of the conventional cell, and run from Γ up to the wave that doubles the primitive cell. A point with * is interpolated, which is least sure for the lowest branches, and can make a real mode imaginary. At ζ = 0 the longitudinal modes have their shift for that direction. A mode with * that lies below the lowest calculated one may be the interpolation's own error.", "A negative frequency is an imaginary one.", "Wavevectors q are in the reciprocal axes of the conventional cell. After ≡ comes the shortest equivalent one.", "The values leave out spin–orbit coupling.", "The remaining notes are on the crystal's structure and ground state.", "The gap in r²SCAN+rVV10 is typically 20 to 30% too narrow, by our tests."], "caution": "Some of these results are doubtful; see the notes after them.", "structure": {"origin_choice": 2, "cell": {"a": 5.795, "b": 13.072, "c": 22.484}, "sites": [["K", "16g", 0.125, 0.125, 0.443], ["Au", "8a", 0.125, 0.125, 0.125], ["Ta", "8b", 0.125, 0.125, 0.625], ["S", "32h", 0.0923, 0.2699, 0.9344]], "relaxed_in": "r²SCAN+rVV10", "starting_structure": "a calculated one, made by putting other elements into a structure from the Materials Project or the Crystallography Open Database and relaxing it with the learned potential PET-OMat"}, "values": {"has_imaginary_modes": true, "most_imaginary_frequency_cm-1": -13, "most_imaginary_at": "Γ", "highest_frequency_cm-1": 430, "optical_frequencies_at_gamma_cm-1": [-13, 18, 19, 25, 30, 32, 37, 56, 71, 71, 72, 72, 94, 102, 104, 106, 108, 116, 116, 120, 121, 124, 126, 154, 155, 156, 161, 176, 178, 185, 190, 193, 196, 240, 240, 259, 260, 394, 400, 405, 407, 413, 424, 424, 430], "frequencies_at_zone_boundary_cm-1": {"q = (1/2, 1/2, 1/2)": [-12, 7, 14, 15, 40, 40, 53, 56, 60, 62, 71, 75, 89, 89, 94, 95, 101, 105, 106, 109, 110, 111, 120, 120, 125, 125, 136, 138, 138, 140, 169, 170, 200, 202, 204, 205, 232, 234, 264, 264, 403, 404, 408, 411, 414, 425, 426, 428], "q = (0, 0, 1)": [13, 13, 19, 19, 21, 21, 25, 25, 44, 44, 51, 51, 66, 66, 89, 89, 104, 104, 108, 108, 121, 121, 124, 124, 124, 124, 156, 156, 158, 158, 176, 176, 191, 191, 194, 194, 240, 240, 260, 260, 396, 396, 410, 410, 420, 420, 428, 428], "q = (0, 1, 0)": [16, 16, 24, 24, 26, 26, 47, 47, 51, 51, 60, 60, 77, 77, 89, 89, 105, 105, 105, 105, 113, 113, 121, 121, 130, 130, 147, 147, 159, 159, 172, 172, 187, 187, 197, 197, 241, 241, 260, 260, 400, 400, 414, 414, 418, 418, 426, 426], "q = (1, 0, 0) ≡ (0, 1, 1)": [16, 16, 23, 23, 29, 29, 41, 41, 60, 60, 62, 62, 70, 70, 91, 91, 102, 102, 105, 105, 118, 118, 120, 120, 129, 129, 147, 147, 159, 159, 172, 172, 187, 187, 197, 197, 241, 241, 260, 260, 400, 400, 410, 410, 421, 421, 426, 426]}, "dispersion_cm-1": {"(ζ, 0, 0)": {"ζ = 0": [-13, 0, 0, 0, 18, 19, 25, 30, 32, 37, 59, 71, 72, 73, 79, 94, 102, 104, 107, 108, 116, 116, 121, 123, 124, 126, 154, 155, 156, 161, 176, 178, 185, 190, 193, 196, 240, 248, 259, 260, 400, 405, 407, 413, 420, 423, 424, 430], "ζ = 1/2*": [-18, 12, 13, 17, 37, 48, 51, 54, 60, 65, 66, 77, 88, 89, 93, 98, 99, 104, 107, 108, 109, 114, 115, 119, 127, 128, 137, 137, 140, 140, 169, 170, 199, 201, 203, 207, 232, 235, 264, 264, 402, 404, 407, 413, 418, 420, 427, 428], "ζ = 1": [16, 16, 23, 23, 29, 29, 41, 41, 60, 60, 62, 62, 70, 70, 91, 91, 102, 102, 105, 105, 118, 118, 120, 120, 129, 129, 147, 147, 159, 159, 172, 172, 187, 187, 197, 197, 241, 241, 260, 260, 400, 400, 410, 410, 421, 421, 426, 426]}, "(0, ζ, 0)": {"ζ = 0": [-13, 0, 0, 0, 18, 19, 25, 30, 32, 37, 56, 71, 71, 73, 79, 94, 102, 104, 106, 108, 116, 120, 121, 124, 126, 134, 154, 155, 156, 161, 176, 178, 185, 190, 196, 198, 240, 240, 259, 260, 394, 405, 407, 413, 417, 423, 424, 430], "ζ = 1/2*": [11, 18, 18, 20, 22, 23, 29, 39, 44, 48, 56, 63, 73, 79, 80, 95, 102, 102, 105, 110, 113, 115, 120, 123, 129, 133, 151, 152, 156, 160, 173, 176, 185, 189, 196, 198, 240, 241, 260, 260, 396, 404, 408, 415, 418, 421, 425, 429], "ζ = 1": [16, 16, 24, 24, 26, 26, 47, 47, 51, 51, 60, 60, 77, 77, 89, 89, 105, 105, 105, 105, 113, 113, 121, 121, 130, 130, 147, 147, 159, 159, 172, 172, 187, 187, 197, 197, 241, 241, 260, 260, 400, 400, 414, 414, 418, 418, 426, 426]}, "(0, 0, ζ)": {"ζ = 0": [-13, 0, 0, 0, 18, 19, 25, 30, 32, 37, 56, 71, 71, 72, 73, 94, 104, 106, 108, 116, 116, 120, 121, 122, 124, 126, 154, 155, 157, 161, 176, 178, 190, 191, 193, 196, 240, 240, 259, 260, 394, 400, 405, 413, 420, 423, 424, 430], "ζ = 1/2*": [6, 10, 11, 16, 18, 19, 27, 32, 33, 36, 55, 63, 67, 71, 81, 93, 103, 106, 107, 111, 120, 121, 123, 123, 124, 125, 155, 155, 157, 160, 176, 177, 190, 191, 193, 195, 240, 240, 260, 260, 395, 398, 407, 412, 420, 422, 426, 429], "ζ = 1": [13, 13, 19, 19, 21, 21, 25, 25, 44, 44, 51, 51, 66, 66, 89, 89, 104, 104, 108, 108, 121, 121, 124, 124, 124, 124, 156, 156, 158, 158, 176, 176, 191, 191, 194, 194, 240, 240, 260, 260, 396, 396, 410, 410, 420, 420, 428, 428]}}, "density_of_states": {"bin_width_cm-1": 25, "percent_of_modes": [8, 7, 11, 8, 16, 9, 6, 6, 3, 4, 4, 0, 0, 0, 0, 1, 11, 4], "percent_imaginary": 0.9}, "mean_frequency_cm-1": null, "zero_point_energy_meV_per_atom": null, "vibrational_entropy_J_per_K_mol_atoms": null, "isochoric_heat_capacity_J_per_K_mol_atoms": null}, "ground_state": {"method": "r²SCAN+rVV10", "program": "our DFT code", "energy_above_hull_meV_per_atom": 36, "magnetic_order": "none"}, "notes_on_the_results": {"notes": ["There are imaginary modes at 2 of the 5 wavevectors that were calculated. The lowest calculated mode is 13i cm⁻¹ at Γ. It has 42% of its kinetic energy on K and 40% on S. K moves furthest. So the crystal would probably distort at 0 K, unless zero-point motion prevents it. Heat can make such a structure stable, which harmonic phonons can't show.", "The optical frequencies at Γ are without the shift of the longitudinal modes, which takes none above the highest.", "The sums over the modes don't count as values, since they need every mode to be real. With every imaginary mode, which is 0.9% of all, taken as a real one of the same size, the sums over the zone give a mean frequency of 166 cm⁻¹, a zero-point energy of 30.9 meV per atom, and at 298 K an entropy of 40.3 and a heat capacity of 23.1 J/(K·mol of atoms). The lowest gap in the spectrum runs from 161 to 167 cm⁻¹."]}, "run_times": {"this_property": ["Our DFT code, r²SCAN+rVV10 single point, 60 runs: from 18 s (16 atoms, 96 k-points) to 96 s (32 atoms, 48 k-points) on 16 vCPUs (Intel Xeon), summing to 49 min.", "Our DFT code, r²SCAN DFPT permittivity and Born charges with their ground state (16 atoms, 40 k-points, further k-points of its own for the field's response): 34 s on 16 vCPUs (Intel Xeon).", "phonopy, phonon spectrum and thermal properties from given force constants (16 atoms): 6 s on 4 vCPUs (AMD EPYC).", "phonopy, phonon density of states from given force constants (16 atoms): 2 s on 4 vCPUs (AMD EPYC).", "phonopy, phonon dispersion from given force constants (16 atoms): 1 s on 4 vCPUs (AMD EPYC).", "Together these used 13 vCPU-hours."]}}